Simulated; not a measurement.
{"property": "capture of carriers at a defect's level", "host": "monoclinic HfO₂", "formula": "HfO2", "space_group": "P2_1/c", "defect": "N on a site of O next to Nb on a site of Hf", "symbol": "N_O–Nb_Hf", "level": "(+3/+2)", "lies_on": "site 2 of O's 2 kinds (3 Hf at a mean 2.08 Å in the crystal)", "method": "Every value is calculated by DFT, and not measured, in our plane-wave PAW DFT code. Each is under its method's name: the screened hybrid HSE06; DD-r²SCAN, which is r²SCAN with a share of 1/ε∞ = 0.22 of unscreened exact exchange; the middle-range hybrid HISS; or plain r²SCAN, whose gap is too narrow. The cell has 144 sites, on r²SCAN's lattice, with one mean-value k-point and smooth cutoffs centred on 510 eV (HSE06 and HISS) and 540 eV (DD-r²SCAN and r²SCAN). Each charge's start came from a search of many sites, shapes and spins in r²SCAN and HSE06, on an earlier build. HSE06 relaxed those starts. To find two states that a downhill path joins, one charge's structure is then given the other charge and relaxed. Each method relaxed both states at those spins, and followed each along the line through the minima, with closed shells kept unpolarised. Lower electronic states were searched for at both minima's structures, and not at the other points. The points take a looser SCF tolerance than the default, which moved a test's energy by under 0.2 meV. Where the carrier leaves its orbital on the defect, the difference of the two curves is extended as a straight line. Levels have Kumagai and Oba's correction (Phys. Rev. B 89, 195205), and count from that method's own band edges. The ions beyond the cell are added, as a second vibration that a point charge displaces, to the relaxation energies, Huang–Rhys factors, light, barriers and cross-sections. Cross-sections follow Alkauskas, Yan and Van de Walle (Phys. Rev. B 90, 075202), on each method's anharmonic curves. All take HSE06's electron–phonon coupling with the bands within 26 meV of the edge, uncorrected for the cell's charge, and a point charge's Sommerfeld factor at HSE06's harmonic mean mass. That analysis is by our own code. There is no spin–orbit coupling, dispersion term, vibrational entropy or narrowing of the gap by vibrations.", "lab_check": {"result": "This kind missed most of the marks that were set before it was compared with measurements. Only its levels passed. The figures are HSE06's, mostly for Si, Ge and GaN, and no gate oxide or silicon nitride was checked.", "levels": "Passed in HSE06 and DD-r²SCAN, and missed in the other two. 55 of 57 were found, and missed by 0.13 eV on average (10% of the gap), and by up to 0.67. DD-r²SCAN's missed by 0.13, HISS's by 0.18 and r²SCAN's by 0.28. Differences within a host missed by 0.14 eV, which is 90% of their mean size, though those over 0.2 eV had the right sign in 93% of pairs. The only three in oxides (Ga₂O₃ and ZnO) were all about 0.4 eV too shallow (34 to 71% of their depth). HSE06's gaps of GaN and AlN are 8% too narrow, and the other hybrids' 5 to 16% too wide. Oxides' gaps may be further off.", "relaxation_energies": "Missed. 20 were too large by 0.17 eV on average (53% of the measured mean), as an offset and not a factor, and the other hybrids' were larger still. In GaN about 0.07 eV of that comes from how the measured ones are defined. Changes within a host were good to 28%, and those over 0.1 eV had the right sign in 96% of pairs. Ten phonon energies were 37% too low, largely as they leave out the ions beyond the cell.", "light": "Missed. All 16 energies were too low, by 0.45 eV on average (17%; DD-r²SCAN's missed by 12% and HISS's by 11%) and by up to 1.3 in ZnO, though changes over 0.2 eV within a host all had the right sign. Ten widths in GaN were within 11% on average, but their order was unreliable.", "cross_sections": "Missed badly. 30 of 44 got a value. The 16 that release under three times their relaxation energy were off by a median factor of 10, and by up to 10⁵. The other 14 were off by a median factor of about 6,000, and by up to 10¹⁰ or more, nearly all too low, as were all 7 at attractive centres.", "barriers": "Missed. The cross-sections' own had a value for only 11, which missed by 0.02 eV on average, or as much as their size. Of the 16 classical barriers on the curves, 8 were under 0.1 eV, and the rest were 0.12 to 2.3 eV. So a high barrier or a small cross-section here doesn't show that the real capture is slow."}, "known_error": "A random sample, of 69 levels of 25 defects, was repeated in HSE06 in a cell about twice as large, at one k-point. In gaps over 2 eV the levels moved by 0.3% of the gap on average, the relaxation energies by 1.5% of their mean and the barriers by 5% of theirs. In narrower gaps those were 1.3%, 7% and 27%, the last mostly in a few cases. Cross-sections typically moved under twofold, but at worst by over 10⁵ (in Ge). By the later, fuller set of those repeats, about one in nine distances between the minima, and one in seven Huang–Rhys factors, moved by 10% or more. Searching 26 crossings in all coordinates changed their barriers by about 20% of their mean, and lowered 5 by over 0.1 eV. In a small cell, VASP's HSE06 repeated 172 sums of the two relaxation energies to 0.3% of their mean in the wider gaps, and to 0.5% in the narrower. In one more it ended in another electronic state, and was 55% higher. A barrier that rests on an extended curve is rough. Searching 61 defects again, with three times the random moves, found a lower state at 7 of their 183 stable charges (4%).", "definitions": "Q is the mass-weighted distance along the straight line from the higher charge's minimum (x = 0) to the lower's (x = 1). A charge's relaxation energy is its energy at the other's structure above its own minimum. Its phonon energy is from the cell's curvature along Q about that minimum, and its Huang–Rhys factor counts the phonons in its relaxation. A barrier on the curves is the least classical energy at which the two states meet, with the carrier at its band's edge. Tunnelling or a crossing off the line can make a real activation energy far lower, and a repulsive centre's field adds to it. Marcus's is (released − λ)²/4λ, for the mean relaxation energy λ, where the two are within twofold. A capture is inverted if it releases more than the final charge's relaxation energy. Light's energies are vertical ones, between the level and that band's edge. They're given where they lie in the gap and both charges keep the carrier on the defect, and don't show that it glows. A width is at half height, for a Gaussian. It takes one vibration along the line for all those in the cell, and so is narrower than they would give wherever soft and stiff ones both take part. A cross-section is for direct capture by many phonons alone, into one final structure, and is the coefficient over √(3kT/m), with the density-of-states mass. It leaves out capture through excited or hydrogen-like states, other vibrations, Auger capture and light, so a real one can be far larger. The carrier is taken to be in its band, though many oxides trap holes by themselves. A host's atom between the sites, with an empty site beside it, has sometimes just swung aside by about 1 Å, with its bonds whole. A small v is a vacancy.", "notes_with_values_in_HSE06_unless_they_name_another_method": ["In this host HSE06 traps a hole with no defect, about 0.11 eV from its band's edge. So a defect binds one only by as much as its level is deeper than that.", "Some of these results are doubtful; see the notes after them."], "band_gap_eV": {"HSE06": 5.72, "DD-r²SCAN": 6.58, "HISS": 6.58, "r²SCAN": 4.59}, "level_above_valence_band_eV": {"HSE06": 1.56, "DD-r²SCAN": 2.03, "HISS": 2.13, "r²SCAN": 0.81}, "distance_between_the_minima_u½Å": {"HSE06": 2.34, "DD-r²SCAN": 2.36, "HISS": 2.37, "r²SCAN": 2.29}, "longest_move_of_an_atom_Å": {"HSE06": 0.14, "DD-r²SCAN": 0.14, "HISS": 0.14, "r²SCAN": 0.15}, "part_of_each_relaxation_energy_from_ions_beyond_the_cell_eV": 0.28, "states": [{"charge": 3, "net_spin_μB": 1, "structure_in_HSE06": "One N lies 0.88 Å from a 3-fold site of O, with 1 O at 1.34 Å, 1 Nb at 2.03 Å and 2 Hf at 2.44 to 2.87 Å. One Nb lies 0.31 Å from a 7-fold site of Hf, with 6 O at 1.94 to 2.12 Å and 1 N at 2.03 Å. Those two atoms are 2.03 Å apart.", "relaxation_energy_eV": {"HSE06": 1.29, "DD-r²SCAN": 1.35, "HISS": 1.42, "r²SCAN": 1.13}, "phonon_energy_meV": {"HSE06": 40, "DD-r²SCAN": 40, "HISS": 41, "r²SCAN": 39}, "Huang_Rhys_factor": {"HSE06": 29.0, "DD-r²SCAN": 30.0, "HISS": 31.0, "r²SCAN": 25.0}}, {"charge": 2, "net_spin_μB": 0, "structure_in_HSE06": "One N lies 0.83 Å from a 3-fold site of O, with 1 O at 1.47 Å, 1 Nb at 1.90 Å and 2 Hf at 2.38 to 2.77 Å. One Nb lies on a 7-fold site of Hf, with 1 N at 1.90 Å and 6 O at 1.99 to 2.15 Å. Those two atoms are 1.90 Å apart.", "relaxation_energy_eV": {"HSE06": 1.32, "DD-r²SCAN": 1.35, "HISS": 1.41, "r²SCAN": 1.22}, "phonon_energy_meV": {"HSE06": 40, "DD-r²SCAN": 40, "HISS": 41, "r²SCAN": 39}, "Huang_Rhys_factor": {"HSE06": 29.0, "DD-r²SCAN": 30.0, "HISS": 31.0, "r²SCAN": 28.0}}], "electron_capture": {"reaction": "N_O–Nb_Hf(+3) + e⁻ → N_O–Nb_Hf(+2)", "centre": "attractive", "energy_released_eV": {"HSE06": 4.16, "DD-r²SCAN": 4.55, "HISS": 4.45, "r²SCAN": 3.78}, "Marcus's_barrier_eV": {"HSE06": 1.57, "DD-r²SCAN": 1.89, "HISS": 1.63, "r²SCAN": 1.44}, "emitted_light_eV": {"HSE06": 2.85, "DD-r²SCAN": 3.19, "HISS": 3.04, "r²SCAN": 2.56}, "its_width_at_0_K_eV": {"HSE06": 0.59, "DD-r²SCAN": 0.6, "HISS": 0.62, "r²SCAN": 0.57}, "absorbed_light_that_frees_the_carrier_eV": {"HSE06": 5.46, "DD-r²SCAN": 5.89, "HISS": 5.87}, "doubts_on_the_cross_section": "In HSE06 the capture releases over three times its relaxation energy, where one vibration gives far too little, and other routes usually take over. An attractive centre often captures much faster through its hydrogen-like states.", "direct_multiphonon_cross_section_at_300_K_cm²": {"HSE06": "under 1e-24", "DD-r²SCAN": "under 1e-24", "HISS": "under 1e-24", "r²SCAN": "under 1e-24"}, "in_HSE06": {"coupling_eV_per_u½Å": 0.007, "coupling_taken_at": "N_O–Nb_Hf(+2)", "Sommerfeld_factor_at_300_K": 31.0}}, "hole_capture": {"reaction": "N_O–Nb_Hf(+2) + h⁺ → N_O–Nb_Hf(+3)", "centre": "repulsive", "energy_released_eV": {"HSE06": 1.56, "DD-r²SCAN": 2.03, "HISS": 2.13, "r²SCAN": 0.81}, "barrier_on_the_curves_eV": {"HSE06": 0.01, "HISS": 0.09, "r²SCAN": 0.03}, "Marcus's_barrier_eV": {"HSE06": 0.01, "DD-r²SCAN": 0.09, "HISS": 0.09, "r²SCAN": 0.03}, "emitted_light_eV": {"HSE06": 0.26, "DD-r²SCAN": 0.69, "HISS": 0.71}, "absorbed_light_that_frees_the_carrier_eV": {"HSE06": 2.87, "DD-r²SCAN": 3.39, "HISS": 3.54, "r²SCAN": 2.02}, "doubts_on_the_cross_section": "A point charge overstates the repulsion of so heavy or weakly screened a carrier.", "direct_multiphonon_cross_section_at_300_K_cm²": {"HSE06": 2e-19, "DD-r²SCAN": 2.8e-20, "HISS": 2.8e-20, "r²SCAN": 1e-19}, "its_range_among_the_hybrids_in_decades": 0.9, "in_HSE06": {"coupling_eV_per_u½Å": 0.046, "coupling_taken_at": "N_O–Nb_Hf(+3)", "Sommerfeld_factor_at_300_K": 6.9e-06, "coefficient_at_300_K_cm³_per_s": 1.3e-12, "cross_section_cm²": {"150 K": 5.4e-21, "450 K": 1.1e-18}, "its_activation_energy_near_300_K_eV": 0.12}}, "agreement_between_methods": {"the_level_lies": {"in the gap's lower half": "HSE06, DD-r²SCAN, HISS and r²SCAN"}, "the_lower_barrier_on_the_curves_is": {"the hole's": "HSE06, DD-r²SCAN, HISS and r²SCAN"}, "the_electron's_capture_is": {"inverted": "HSE06, DD-r²SCAN, HISS and r²SCAN"}, "the_hole's_capture_is": {"inverted": "HSE06, DD-r²SCAN and HISS", "not inverted": "r²SCAN"}, "range_of_λ_among_the_hybrids_as_percent_of_its_mean": 8}, "atoms_in_HSE06": {"orbital_that_takes_the_carrier": "By Löwdin's projections at x = 0.5 and one k-point, which can make like atoms differ, it has 54% on N1 (mostly p), 14% on O1 (mostly p) and 9% on Nb1 (mostly d), and 1% on the half of the atoms that is furthest from the defect.", "bonds_and_near_distances_that_change_most_Å_from_+3_to_+2": ["Hf3–O1 2.419 → 2.274", "N1–O1 1.343 → 1.471", "N1–Nb1 2.031 → 1.904", "Hf2–N1 2.873 → 2.769", "O4–Nb1 2.035 → 2.108", "Hf4–O1 2.529 → 2.462"], "columns": "atom | place at x = 0, in Å from the defect's middle | move to x = 1, in Å | moments at x = 0 and 1, in μB | Bader charges likewise", "nearest_atoms": ["N1 | 0.90 0.35 -0.30 | -0.06 0.04 -0.03 | 0.62 0.00 | -0.44 -0.81", "Nb1 | -0.90 -0.35 0.30 | 0.10 0.02 -0.03 | 0.01 0.00 | 2.83 2.77", "O1 | 1.15 -0.87 0.19 | 0.05 -0.02 0.11 | 0.20 0.00 | -0.82 -0.92", "O2 | -2.23 0.75 1.20 | 0.04 0.02 -0.01 | 0.00 0.00 | -1.32 -1.34", "O3 | -1.28 -1.74 -1.08 | 0.01 -0.01 -0.02 | 0.00 0.00 | -1.34 -1.35", "O4 | -1.63 -1.86 1.46 | 0.01 -0.02 -0.01 | 0.00 0.00 | -1.35 -1.37", "O5 | -1.58 0.74 -1.29 | -0.04 0.00 -0.02 | 0.01 0.00 | -1.36 -1.37", "O6 | 0.06 0.29 2.04 | -0.03 -0.05 0.13 | 0.05 0.00 | -1.31 -1.33", "Hf1 | 2.43 2.25 -0.15 | -0.05 -0.03 0.01 | 0.02 0.00 | 2.75 2.75", "O7 | 2.97 0.79 1.27 | 0.02 0.00 0.01 | 0.01 0.00 | -1.40 -1.39", "O8 | 1.00 0.32 -3.05 | 0.03 0.03 -0.09 | 0.03 0.00 | -1.35 -1.35", "O9 | 3.42 0.69 -1.38 | 0.00 0.00 0.00 | 0.00 0.00 | -1.40 -1.40", "Hf3 | 1.88 -0.70 2.49 | -0.03 0.00 -0.02 | 0.02 0.00 | 2.78 2.77", "Hf4 | 2.39 -3.03 -0.27 | -0.02 0.04 0.02 | 0.01 0.00 | 2.77 2.77"]}, "curves_in_HSE06": {"columns": "x | Q in u½Å | the cell's energy in eV above its own minimum, of N_O–Nb_Hf(+3) | of N_O–Nb_Hf(+2). Brackets mark a point that the curve leaves out, as one charge's electrons are changing their state there or before it, and a dash one that wasn't obtained.", "points": ["-1.57 | -3.68 | 2.593 | 6.466", "-1.15 | -2.70 | 1.398 | 4.629", "-0.76 | -1.77 | 0.601 | 3.125", "-0.37 | -0.86 | 0.142 | 1.916", "0.00 | 0.00 | 0.000 | 1.032", "0.25 | 0.59 | 0.065 | 0.583", "0.50 | 1.17 | 0.257 | 0.260", "0.75 | 1.76 | 0.574 | 0.065", "1.00 | 2.34 | 1.009 | 0.000", "1.37 | 3.20 | 1.830 | 0.141", "2.15 | 5.03 | – | 1.400", "2.56 | 6.00 | – | 2.598"]}, "host_crystal": {"primitive_cell_Å": ["5.1136 0.0000 -0.0068", "0.0000 5.1816 0.0000", "-0.8647 0.0000 5.2237"], "supercell_matrix": [[-1, 2, -1], [1, 2, 1], [2, -1, -1]], "nearest_image_Å": 12.4, "means_over_directions_in_r²SCAN": {"optical_permittivity": 4.55, "static_permittivity": 17.6, "mean_longitudinal_optical_phonon_meV": 83}, "masses_of_one_band_and_valley_in_HSE06": {"electron": {"density_of_states": 1.6, "harmonic_mean": 1.3}, "hole": {"density_of_states": 3.1, "harmonic_mean": 2.7}}}, "notes_on_the_results": {"notes_with_values_in_HSE06_unless_they_name_another_method": ["This N_O–Nb_Hf(+2) lies 0.06 eV above the lowest that was found at that charge, which lies on site 1 of O's 2 kinds (4 Hf at a mean 2.20 Å in the crystal). The level between the two charges' lowest states, which needs a change of site, is at 1.49 eV from the valence band's edge.", "N_O–Nb_Hf(+2) is never the lowest charge (a negative U), by at least 0.13 eV: +3 and 0 are equal at 1.36 eV from the valence band's edge, though their lowest states and its own aren't all on one kind of site.", "In the search for starts this pair at +3 and +2 lay above its separated parts at every Fermi level, so there it isn't bound, and would last only while they can't move."]}, "run_times": ["HSE06 relaxation and search for lower electronic states in our DFT code, 4 runs (144 atoms): 32 to 43 s each on one H100.", "HSE06 in our DFT code: both charges' relaxations, the points of both curves, and the searches for lower electronic states (144 atoms): 230 s on one H100.", "HSE06 relaxation of the perfect supercell, and band edges in the primitive cell, in our DFT code (144 atoms): 19 s on one H200.", "HSE06 electron–phonon couplings with the band edges in our DFT code (144 atoms): 160 s on one H100.", "DD-r²SCAN in our DFT code: both charges' relaxations, the points of both curves, and the searches for lower electronic states (144 atoms): 290 s on one H100.", "DD-r²SCAN relaxation of the perfect supercell, and band edges in the primitive cell, in our DFT code (144 atoms): 17 s on one H200.", "HISS in our DFT code: both charges' relaxations, the points of both curves, and the searches for lower electronic states (144 atoms): 319 s on one H100.", "HISS relaxation of the perfect supercell, and band edges in the primitive cell, in our DFT code (144 atoms): 49 s on one H200.", "r²SCAN in our DFT code: both charges' relaxations, the points of both curves, and the searches for lower electronic states (144 atoms): 1,152 s on 32 vCPUs (AMD EPYC 9755).", "r²SCAN relaxation of the perfect supercell, and band edges in the primitive cell, in our DFT code (144 atoms): 20 s on 32 vCPUs (AMD EPYC)."]}